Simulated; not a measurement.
{"film": "amorphous In–Ga–Zn oxide (In:Ga:Zn = 3:2:1)", "defect": "one added H", "method": "Plane-wave PAW DFT in VASP 6.6.1, with the potentials In_d, Ga_d_GW, Zn, O and H, at 450 eV, in a periodic amorphous cell of about 72 metal atoms, made self-consistent at the one k-point (¼, ¼, ¼). Each run begins with a rough one in PBEsol, which in a charged cell gives a BRMIX warning, as it starts from neutral atoms. Every run is a single point at a structure that r²SCAN relaxed in our DFT code, in a cell that a learned potential had quenched. A defect's structure is a minimum from a search about one site. It needn't be the lowest there, nor its charge the stable one. The cell has one defect for about 100 O, and a uniform background cancels any charge. Its O are matched to the perfect film's by the least movement, which also names any vacant site, and a distance from the defect is from the nearest of that site and its H. r²SCAN and LAK are meta-GGAs, and HSE06 is a screened hybrid. A quadrupole coupling, as NMR sees it, is C_Q = eQV_zz/h, where V_zz is the largest principal value in size of the electric field gradient at the nucleus, with the atoms at rest and no spin. η is that tensor's asymmetry, from 0 to 1, and near 1 the sign of C_Q means little. Q is 2.85783 for ²H, −25.58 for ¹⁷O, 772 for ¹¹⁵In, 107 for ⁷¹Ga and 122 for ⁶⁷Zn, in mb (Pyykkö, Mol. Phys. 116, 1328, 2018), the last good to 8%. The cores are frozen, so their polarisation is left out. The atoms described are any H, any hydroxyl's O, the nearest metal to any H on metal and, where electrons are trapped, the nearby metal or pair of metals whose spheres gain most s electrons in r²SCAN. Beside an H, those must also match the metals that hold the electrons in our DFT code. If that leaves no O or no metal, the most changed one is added, which is that within 4 Å whose 1s level the defect moves most, up or down. In, Ga and Zn count as bonded to O within 2.65, 2.35 and 2.5 Å, and to H within 2.45, 2.2 and 2.25, and H to O within 1.3.", "film's_making": "The film is modelled by 8 cubic, periodic and stoichiometric cells of 174 atoms, with no surface and no hydrogen of their own. A learned potential cooled each from a melt, at 10 K/ps from 1,900 to 700 K, at no pressure. r²SCAN relaxed the cells to zero pressure, though a cube keeps a shear stress of about 1 GPa, and aged them: it put a vacancy (neutral, and +2) or a proton at each O, or a hydride beside each metal atom, relaxed, undid that and relaxed again, and kept any form that was over 0.04 eV lower with no O–O or metal–metal bond. A wider search can still find lower ones. A sputtered or ALD film isn't made so, and its structure may differ.", "known_errors": "Against PySCF's r²SCAN with all electrons in 11 small molecules, the gradients at In, Ga and Zn were on average 10 to 12% too small with the usual potentials, and 2 to 4% with semicore ones, which free the next s and p shells. With either they were about 4% too small at O, and 3% too large at H. In four cells of amorphous InGaZnO₄, semicore potentials raised In's by 10%, Ga's by 9% and Zn's by 4%. No value here is corrected for that. In five defects' cells with the usual potentials, a cutoff of 600 eV or four k-points moved an element's in r²SCAN by under 1% on average. No larger cell was tried, and no second code has repeated a film.", "lab_check": "Against seven measured couplings of Zn, Ga and O in crystalline oxides and hydroxides, r²SCAN's median miss was 20%, which misses our bar of 15%, LAK's 20% and HSE06's 18%. r²SCAN's were 20 to 26% too small at three Ga, 43% at the one Zn, and up to 17% too large at three O. With semicore potentials, which we tried afterwards, its median miss was 18%. We found none at In or H, or in a film.", "series": "Quadrupole couplings: added H atoms in amorphous In–Ga–Zn oxide (In:Ga:Zn = 3:2:1)", "cell": {"name": "cell 4, site 166", "atoms_with_no_defect": "In36 Ga24 Zn12 O102", "side_Å": 13.03, "film's_density_g/cm³": 6.15}, "charge": "−1", "hydrogen_is": "H on metal", "atoms_within_4_Å_of_the_defect_or_described_below,_by_their_numbers_in_this_cell,_xyz_in_Å": "H 174: 0.00 0.00 0.00; Ga 58: 1.04 1.00 0.68; O 172: 2.64 0.07 -0.25; O 107: -2.49 0.64 0.81; O 170: 0.73 2.61 -0.43; O 146: 1.56 -0.17 2.26; Ga 39: -2.76 0.24 -0.94; O 101: -1.69 1.29 -2.06; O 164: -0.40 1.88 2.27; In 29: 2.08 -1.17 -1.83; O 102: -0.56 -3.25 0.15; O 166: -2.79 -1.58 -1.07; O 129: 1.65 0.77 -2.84; Zn 60: -0.21 0.93 -3.33; Ga 38: -2.08 2.27 1.65; O 142: 0.53 -2.22 -2.71; O 157: 2.39 -2.65 -0.22; O 99: 2.52 2.18 1.36; O 116: -1.66 -1.13 3.03; In 12: 3.10 -1.39 1.33; In 24: 0.01 0.21 3.65; In 13: -1.31 -2.98 -1.77; In 9: -1.07 3.31 -1.37; In 30: -1.13 -2.99 2.14", "about_this_form": ["This form came from a search for H on metal, which usually isn't the lowest at this charge: in r²SCAN a hydroxyl beside a metal–metal bond is often lower."], "nuclei": [{"nucleus": "²H of atom 174", "is": "an H on metal", "neighbours_(and_how_many_O_each_metal_has)": "Ga at 1.59 Å (5 O); nearest O at 2.65 and 2.70 Å", "C_Q_MHz": {"r²SCAN": 0.067, "LAK": 0.07, "HSE06": 0.068}, "η": {"r²SCAN": 0.04, "LAK": 0.04, "HSE06": 0.04}}, {"nucleus": "¹⁷O of atom 164", "is": "the most changed O within 4 Å", "neighbours_(and_how_many_O_each_metal_has)": "Ga at 1.83 Å (4 O), Zn at 2.07 Å (5 O), In at 2.20 Å (6 O), Ga at 2.32 Å (5 O)", "from_the_defect_Å": 2.97, "in_the_perfect_film": "Ga at 1.85 Å (4 O), Ga at 2.04 Å (5 O), Zn at 2.05 Å (5 O), In at 2.25 Å (6 O)", "moved_from_there_Å": 0.08, "in_the_perfect_film_in_r²SCAN": {"C_Q_MHz": -2.53, "η": 0.36}, "C_Q_MHz": {"r²SCAN": -2.56, "LAK": -2.43, "HSE06": -2.7}, "η": {"r²SCAN": 0.1, "LAK": 0.08, "HSE06": 0.09}}, {"nucleus": "⁷¹Ga of atom 58", "is": "the nearest metal to an H on metal", "neighbours": "O at 1.98, 2.01, 2.03, 2.07 and 2.32 Å; H at 1.59 Å; nearest metal In at 3.20 Å", "from_the_defect_Å": 1.59, "in_the_perfect_film": "O at 1.81, 1.90, 1.94, 2.04 and 2.09 Å; nearest metal In at 3.03 Å", "moved_from_there_Å": 0.41, "in_the_perfect_film_in_r²SCAN": {"C_Q_MHz": -25.8, "η": 0.24}, "C_Q_MHz": {"r²SCAN": -29.5, "LAK": -29.6, "HSE06": -30.3}, "η": {"r²SCAN": 0.96, "LAK": 0.97, "HSE06": 0.95}}], "other_atoms_within_4_Å": {"columns": "the atom (and its neighbours), its distance from the defect in Å, C_Q in MHz in the perfect film in r²SCAN, the same here in r²SCAN, LAK and HSE06, and η here in r²SCAN", "rows": ["O 172 (In3Ga) 2.65 2.62 1.57 1.51 -1.61 0.84", "O 107 (InGa2) 2.70 4.81 5.59 5.25 5.78 0.06", "O 170 (In3Ga, was In2Ga) 2.74 5.39 1.53 1.42 1.63 0.89", "O 146 (In3Ga) 2.75 1.51 -2.03 -1.80 -2.22 0.71", "Ga 39 (4 O) 2.92 -16.1 15.8 15.8 16.3 0.93", "O 101 (In2GaZn) 2.96 -2.06 -1.89 -1.76 -1.97 0.43", "In 29 (5 O) 3.00 156 -209 -208 -218 0.95", "O 102 (In2Ga) 3.30 5.84 5.96 5.45 6.24 0.42", "O 166 (In3Ga) 3.38 3.58 3.75 3.52 3.91 0.77", "O 129 (In2Zn2) 3.38 2.53 2.81 2.66 2.93 0.45", "Zn 60 (4 O) 3.46 32.1 33.0 33.6 33.5 0.45", "Ga 38 (4 O) 3.49 16.8 18.1 18.2 18.7 0.24", "O 142 (In3) 3.54 5.48 5.46 5.09 5.73 0.13", "O 157 (In2Ga) 3.57 4.52 4.35 4.03 4.57 0.24", "O 99 (In3Ga) 3.60 -1.99 -1.42 -1.28 -1.54 0.86", "O 116 (In4) 3.63 3.33 3.18 3.02 3.30 0.82", "In 12 (6 O) 3.65 234 209 206 220 0.62", "In 24 (6 O) 3.65 -135 -115 -113 -121 0.45", "In 13 (6 O) 3.71 183 189 188 199 0.13", "In 9 (6 O) 3.73 -177 161 159 169 0.94", "In 30 (5 O) 3.85 -262 -260 -256 -274 0.63"]}, "run_times": ["r²SCAN ground state, with core levels and field gradients, in VASP, 2 runs (174 to 175 atoms): 548 to 636 s each on 16 vCPUs (AMD EPYC).", "LAK ground state, with core levels and field gradients, in VASP (175 atoms): 735 s on 16 vCPUs (Intel Xeon).", "HSE06 ground state, with core levels and field gradients, in VASP (175 atoms): 2,422 s on 16 vCPUs (AMD EPYC)."]}